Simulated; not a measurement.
{"material": "amorphous Ti₀.₈Zn₀.₂O₁.₈ on monolayer WS₂", "family": "amorphous insulators on monolayer channels", "design": {"channel": "WS2", "host": "Ti", "guest": "Zn", "share": 0.2, "nitrogen": 0}, "what": "one cell of amorphous Ti₀.₈Zn₀.₂O₁.₈", "formula": "Ti32Zn8O72", "method": "Quenched from the melt with the learned potential PET-MAD, which also gave the vibrations, and relaxed with its cell in r²SCAN (our DFT code). The gap with vibrations is from one snapshot, so its difference from the gap at rest is noisy. A gap is at Γ. It passes over one filled level for every 20 anions, and up to as many empty ones that are spread over fewer than ten atoms. The number of empty levels that are passed over is 1 in r²SCAN, 2 in HSE06, and in dielectric-dependent PBE0 2 at rest and 4 in the snapshot. So those four gaps may not all end on the same level. With 1 empty level passed over in each, and the same filled ones, the gaps would be 3.38, 4.60, 5.02 and 4.68 eV. Our DFT code is version 0.2.0, and VASP is version 6.6.1, in our patched build r10. PET-MAD gives forces in two ways, as the gradient of its energy and by a quicker direct prediction, which needn't agree with it. This cell was quenched with the gradient, and the glasses in the method's own check against measurements with the direct forces. The optical permittivity is from r²SCAN in VASP.", "check_against_measurements": {"summary": "This method failed its check, against 20 barriers for holes by photoemission on MoS₂ and WS₂ of one or more layers. A change of insulator was 1.31 eV off (root mean square), where 0.5 was allowed and predicting no change gives 1.28. The values were 1.0 eV off, and the worst, one each of TiO₂ and ZnO, 2.5 eV. Three changes of channel on silica were 0.95 eV off, against 0.57. Six conduction edges by internal photoemission were from 0.4 eV too low to 1.4 eV too high. These figures are from before hydrogen was tethered to the anions in the melt. The channel's gap, which the barrier for electrons subtracts, is unchecked, as are the density, the permittivity and the bonds.", "properties": {}}, "caveats": ["By our own rule, a cell is partly crystallised if its cations' strongest Bragg peak is over half a perfect crystal's. Glassy ones have 0.15 to 0.4 of it, and some lie between.", "The hybrid's gaps of these glasses can miss those of real films by about 2 eV either way. Silica's is 9.9 eV against a measured 8.9 (Afanas'ev and Stesmans, 2000)."], "quench_ps": 15.3, "partly_crystallised": false, "density_g_cm3": 3.706, "optical_permittivity_zz": 4.67, "gap_ev": {"r2scan": 3.383, "hse06": 4.697, "dielectric_dependent_pbe0": 5.113, "dielectric_dependent_pbe0_with_vibrations": 4.904}, "cations": {"Ti": {"anions_around": 5.344, "median_bond_angstrom": 1.916}, "Zn": {"anions_around": 4.625, "median_bond_angstrom": 2.004}}, "largest_force_left_ev_angstrom": 0.027, "structure_from_learned_potential": {"lattice_angstrom": [[11.304, 0.0, 0.0], [0.0, 11.304, 0.0], [0.0, 0.0, 11.304]], "sites_fractional": [["Ti", 0.4478, 0.1148, 0.8518], ["O", 0.8928, 0.2373, 0.6071], ["Zn", 0.558, 0.1574, 0.5931], ["O", 0.6879, 0.6047, 0.9649], ["Zn", 0.5738, 0.6089, 0.8321], ["Ti", 0.2971, 0.6187, 0.8229], ["Ti", 0.323, 0.0228, 0.0569], ["O", 0.8425, 0.1644, 0.3586], ["O", 0.3391, 0.5184, 0.3802], ["O", 0.6129, 0.7161, 0.6972], ["O", 0.7549, 0.4484, 0.5385], ["Ti", 0.4572, 0.0818, 0.3188], ["Zn", 0.1952, 0.1377, 0.3639], ["O", 0.0802, 0.495, 0.6091], ["O", 0.8347, 0.0832, 0.8304], ["O", 0.3135, 0.2876, 0.3481], ["O", 0.6909, 0.2358, 0.691], ["Zn", 0.7177, 0.0196, 0.9483], ["O", 0.661, 0.6804, 0.3123], ["Ti", 0.8168, 0.5008, 0.9043], ["O", 0.8957, 0.5575, 0.3391], ["O", 0.8942, 0.6522, 0.8401], ["Ti", 0.9508, 0.1467, 0.4782], ["Ti", 0.5009, 0.6101, 0.3484], ["O", 0.1012, 0.2081, 0.493], ["O", 0.5043, 0.3981, 0.0487], ["O", 0.8873, 0.3225, 0.1786], ["O", 0.8233, 0.8633, 0.3005], ["O", 0.5918, 0.1354, 0.9221], ["O", 0.6209, 0.8087, 0.106], ["Ti", 0.8184, 0.6953, 0.3657], ["Ti", 0.2134, 0.4079, 0.2812], ["O", 0.0514, 0.9005, 0.889], ["O", 0.5397, 0.593, 0.5043], ["O", 0.291, 0.4766, 0.941], ["Ti", 0.4151, 0.5273, 0.0612], ["Ti", 0.1819, 0.8235, 0.1291], ["O", 0.1552, 0.673, 0.0663], ["Zn", 0.5989, 0.3032, 0.937], ["O", 0.9441, 0.5087, 0.0146], ["O", 0.7524, 0.3627, 0.9285], ["O", 0.6928, 0.501, 0.7424], ["Ti", 0.7988, 0.1055, 0.6846], ["Ti", 0.6873, 0.9064, 0.217], ["O", 0.2037, 0.7117, 0.4783], ["O", 0.3368, 0.8569, 0.1113], ["Ti", 0.6704, 0.8651, 0.7191], ["Ti", 0.9748, 0.8585, 0.5864], ["Ti", 0.3018, 0.8378, 0.414], ["Zn", 0.5979, 0.3774, 0.1962], ["O", 0.1401, 0.2449, 0.2292], ["Ti", 0.0344, 0.2752, 0.1171], ["O", 0.3024, 0.4042, 0.5612], ["O", 0.274, 0.7771, 0.8076], ["Ti", 0.2182, 0.5505, 0.5025], ["Ti", 0.4299, 0.3602, 0.4395], ["Ti", 0.8884, 0.504, 0.1853], ["O", 0.6662, 0.0076, 0.6365], ["Ti", 0.262, 0.308, 0.9024], ["O", 0.7775, 0.691, 0.5229], ["O", 0.1192, 0.9138, 0.5936], ["O", 0.0361, 0.0311, 0.358], ["O", 0.905, 0.0162, 0.5677], ["O", 0.6561, 0.224, 0.203], ["O", 0.2595, 0.62, 0.6631], ["O", 0.9112, 0.4427, 0.7641], ["O", 0.4174, 0.9693, 0.9353], ["O", 0.5746, 0.9731, 0.3102], ["O", 0.2806, 0.49, 0.1518], ["O", 0.2271, 0.3175, 0.7513], ["O", 0.9697, 0.7886, 0.4382], ["O", 0.5354, 0.433, 0.3418], ["O", 0.1663, 0.8338, 0.2912], ["O", 0.1634, 0.9876, 0.0708], ["Ti", 0.6728, 0.5882, 0.591], ["O", 0.1274, 0.5699, 0.8553], ["O", 0.8374, 0.6706, 0.1603], ["Zn", 0.1321, 0.3306, 0.6019], ["Zn", 0.4897, 0.8204, 0.9859], ["O", 0.4143, 0.7514, 0.3505], ["O", 0.6284, 0.887, 0.8656], ["O", 0.4335, 0.2967, 0.842], ["O", 0.7277, 0.4835, 0.1654], ["O", 0.0356, 0.7349, 0.6879], ["O", 0.3454, 0.8549, 0.5699], ["O", 0.7487, 0.0267, 0.1305], ["O", 0.3197, 0.0098, 0.375], ["O", 0.5088, 0.3421, 0.5927], ["O", 0.5081, 0.6017, 0.1719], ["O", 0.852, 0.887, 0.9703], ["Ti", 0.1313, 0.5188, 0.0317], ["Ti", 0.0009, 0.8892, 0.309], ["O", 0.1198, 0.3307, 0.9854], ["O", 0.4331, 0.5251, 0.7577], ["O", 0.4343, 0.657, 0.9439], ["O", 0.4037, 0.1066, 0.1679], ["Ti", 0.2241, 0.7886, 0.6503], ["O", 0.9592, 0.1302, 0.08], ["Ti", 0.8008, 0.1778, 0.2038], ["Ti", 0.3996, 0.3813, 0.6991], ["Ti", 0.9225, 0.8093, 0.8475], ["Ti", 0.6836, 0.6446, 0.1258], ["O", 0.8396, 0.8587, 0.7148], ["O", 0.0043, 0.866, 0.1437], ["O", 0.125, 0.4671, 0.3959], ["O", 0.4421, 0.0971, 0.7009], ["Ti", 0.0183, 0.5714, 0.7379], ["O", 0.5013, 0.1916, 0.4297], ["O", 0.0686, 0.4514, 0.1753], ["Ti", 0.9883, 0.9741, 0.0203], ["Ti", 0.784, 0.371, 0.669], ["O", 0.2968, 0.1536, 0.946]]}, "structure_after_r2scan": {"lattice_angstrom": [[11.175, -0.133, -0.012], [-0.133, 11.109, -0.147], [-0.012, -0.147, 11.576]], "sites_fractional": [["Ti", 0.4483, 0.1128, 0.8527], ["O", 0.895, 0.24, 0.6031], ["Zn", 0.5499, 0.1545, 0.5944], ["O", 0.6879, 0.6008, 0.9653], ["Zn", 0.5749, 0.6067, 0.8332], ["Ti", 0.2951, 0.6242, 0.8223], ["Ti", 0.3335, 0.0234, 0.0588], ["O", 0.8392, 0.1617, 0.3633], ["O", 0.3312, 0.519, 0.382], ["O", 0.6095, 0.7128, 0.6994], ["O", 0.754, 0.4502, 0.5377], ["Ti", 0.4693, 0.0886, 0.3148], ["Zn", 0.2008, 0.1376, 0.362], ["O", 0.0731, 0.4892, 0.6078], ["O", 0.8343, 0.0895, 0.8193], ["O", 0.3099, 0.2878, 0.3486], ["O", 0.6882, 0.2365, 0.6849], ["Zn", 0.7274, 0.0301, 0.9446], ["O", 0.6608, 0.6792, 0.3121], ["Ti", 0.8204, 0.4999, 0.9031], ["O", 0.8885, 0.5559, 0.3368], ["O", 0.8952, 0.6538, 0.8391], ["Ti", 0.9528, 0.145, 0.4775], ["Ti", 0.5037, 0.6104, 0.3468], ["O", 0.1063, 0.2029, 0.4941], ["O", 0.498, 0.3956, 0.0485], ["O", 0.877, 0.3142, 0.1728], ["O", 0.8264, 0.8606, 0.2983], ["O", 0.5941, 0.1393, 0.9216], ["O", 0.6276, 0.808, 0.1059], ["Ti", 0.8172, 0.6964, 0.372], ["Ti", 0.2098, 0.4103, 0.283], ["O", 0.0592, 0.8946, 0.8891], ["O", 0.5378, 0.5905, 0.5019], ["O", 0.2893, 0.4781, 0.9394], ["Ti", 0.4101, 0.5282, 0.0605], ["Ti", 0.1942, 0.8212, 0.1368], ["O", 0.1674, 0.6723, 0.0662], ["Zn", 0.5921, 0.3129, 0.9277], ["O", 0.9475, 0.5068, 0.0126], ["O", 0.7519, 0.361, 0.9261], ["O", 0.6922, 0.5008, 0.7393], ["Ti", 0.7978, 0.1062, 0.6778], ["Ti", 0.6937, 0.9085, 0.2152], ["O", 0.2029, 0.714, 0.4836], ["O", 0.3503, 0.8603, 0.1181], ["Ti", 0.6694, 0.8651, 0.7195], ["Ti", 0.9734, 0.8566, 0.5855], ["Ti", 0.3063, 0.8419, 0.4174], ["Zn", 0.5838, 0.371, 0.193], ["O", 0.134, 0.2454, 0.2298], ["Ti", 0.0325, 0.273, 0.1163], ["O", 0.2974, 0.4042, 0.5611], ["O", 0.2795, 0.7836, 0.8037], ["Ti", 0.2112, 0.5495, 0.504], ["Ti", 0.4259, 0.3631, 0.4427], ["Ti", 0.8861, 0.5042, 0.1843], ["O", 0.6618, 0.0043, 0.6347], ["Ti", 0.2628, 0.3067, 0.9009], ["O", 0.7737, 0.6967, 0.5244], ["O", 0.1187, 0.9176, 0.5986], ["O", 0.0399, 0.0319, 0.3544], ["O", 0.9031, 0.014, 0.5625], ["O", 0.6299, 0.2168, 0.2372], ["O", 0.2533, 0.6196, 0.665], ["O", 0.9114, 0.4407, 0.7654], ["O", 0.4213, 0.9669, 0.9352], ["O", 0.5817, 0.9736, 0.3093], ["O", 0.2785, 0.4833, 0.1505], ["O", 0.224, 0.3133, 0.7523], ["O", 0.9706, 0.7876, 0.4369], ["O", 0.5279, 0.4336, 0.338], ["O", 0.1714, 0.8288, 0.2954], ["O", 0.1744, 0.9817, 0.0752], ["Ti", 0.6694, 0.5875, 0.5906], ["O", 0.1267, 0.5727, 0.8552], ["O", 0.8391, 0.6646, 0.1544], ["Zn", 0.1273, 0.3248, 0.6085], ["Zn", 0.5007, 0.8223, 0.9838], ["O", 0.4168, 0.7523, 0.3552], ["O", 0.6345, 0.889, 0.8653], ["O", 0.4337, 0.2999, 0.8382], ["O", 0.7201, 0.478, 0.1643], ["O", 0.0337, 0.7339, 0.684], ["O", 0.3487, 0.8619, 0.5712], ["O", 0.7513, 0.0369, 0.1337], ["O", 0.3283, 0.0105, 0.3701], ["O", 0.5053, 0.3464, 0.5945], ["O", 0.5052, 0.6029, 0.1726], ["O", 0.8557, 0.8954, 0.9685], ["Ti", 0.1276, 0.5152, 0.0301], ["Ti", 0.0064, 0.8848, 0.3077], ["O", 0.123, 0.3312, 0.99], ["O", 0.4293, 0.5292, 0.7563], ["O", 0.4361, 0.6584, 0.9448], ["O", 0.4099, 0.1139, 0.1693], ["Ti", 0.2265, 0.7921, 0.6491], ["O", 0.9769, 0.1254, 0.0612], ["Ti", 0.7805, 0.1839, 0.2211], ["Ti", 0.3938, 0.3819, 0.6977], ["Ti", 0.9219, 0.8143, 0.8447], ["Ti", 0.6811, 0.6378, 0.1233], ["O", 0.8406, 0.8612, 0.713], ["O", 0.0109, 0.8598, 0.1463], ["O", 0.1167, 0.4651, 0.3962], ["O", 0.4385, 0.0936, 0.7047], ["Ti", 0.0207, 0.5723, 0.7365], ["O", 0.4952, 0.1937, 0.4375], ["O", 0.0624, 0.4548, 0.1766], ["Ti", 0.0024, 0.9666, 0.0239], ["Ti", 0.7836, 0.373, 0.665], ["O", 0.3014, 0.1537, 0.9486]]}, "run_times": ["r²SCAN and HSE06 on the channel in our DFT code, 2 runs (3 to 12 atoms): 22 to 28 s each on 16 vCPUs (AMD EPYC, Intel Xeon).", "melt and quench of the film with PET-MAD, 16 runs (138 atoms): 922 to 3,727 s each on 4 vCPUs (AMD EPYC, Intel Xeon).", "relaxation of the sheet on the film with PET-MAD and D3, 16 runs (174 atoms): 472 to 1,337 s each on 4 vCPUs (AMD EPYC).", "r²SCAN+rVV10 relaxation of the stack in our DFT code, 15 runs (174 atoms): 68 to 162 s each on 16 vCPUs (AMD EPYC, Intel Xeon).", "melt, quench and vibrations of the glass with PET-MAD, on its energy's gradient, 6 runs (112 atoms): 3,779 to 4,234 s each on 4 vCPUs (AMD EPYC).", "r²SCAN relaxation of the glass in our DFT code, 6 runs (112 atoms): 154 to 722 s each on 16 vCPUs (AMD EPYC).", "levels of the glass in our DFT code, once with HSE06 and twice with dielectric-dependent PBE0, 6 runs (112 atoms): 356 to 622 s each on 16 vCPUs (AMD EPYC).", "r²SCAN+rVV10 relaxation of the stack in our DFT code, with no result as it stopped with an error, 2 runs: 133 to 184 s each on 16 vCPUs (AMD EPYC)."]}